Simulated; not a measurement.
{"material": "Nb3Sb", "space_group": "Pm-3n (223)", "method": "Plane-wave PAW DFT in our DFT code, on a perfect, fully ordered crystal, which may really be disordered, or stable only at another pressure or temperature. The main method, r²SCAN, relaxed it at 0 K within its space group, and searched its primitive cell for a lower electronic or magnetic state. Its Fermi surface is in r²SCAN, PBEsol, LAK (the meta-GGA of Lebeda, Aschebrock and Kümmel), HSE06 and r²SCAN with spin–orbit coupling, all from that structure and any moments, with no further search. Spin–orbit coupling is left out unless it's named. The interpolated bands were cut into sheets at a row of energies, for a thermal mean at 295 K, and Chambers's formula was summed over the electrons' semiclassical orbits on them, without magnetic breakdown. Except in any section on phonons, the scattering isn't calculated. Every state is assumed to have either the same mean free path λ or the same relaxation time, whose size then cancels from the weak-field Hall coefficient. In r²SCAN, PBEsol, LAK, HSE06 and r²SCAN with spin–orbit coupling the sheets are the program's coarser ones, since the run with the usual ones failed. The Hall tensors for assumed scattering in r²SCAN, PBEsol, LAK, HSE06 and r²SCAN with spin–orbit coupling, at 295 K, and any bands' parts of them, come instead from further runs, in which our own code summed the weak-field limit of Chambers's formula over the sheets' triangles, with no orbits. Those sheets were cut at the usual accuracy, though in r²SCAN with spin–orbit coupling without the program's optional refinement. In LAK and HSE06 that sum took a denser row of energies, since its terms change sharply with energy.", "definitions": "The Hall tensor R is that of E = (R B) × J, and is negative for electrons. Its mean is a third of its trace. The Hall density is 1/|eR|, from that mean, and counts the carriers only for a single round pocket. ρλ is the resistivity times an equal path, and its mean is that of the mean conductivity. The Hall mobility is the size of the mean R over the mean resistivity, so in an anisotropic metal it mixes directions. It's left out where the anisotropy is extreme, or puts it above the mobility for every choice of axes. The ballistic conductance is per area of the named plane. x lies along a, y in the plane of a and b, and z at right angles to both.", "tests": "Our tests, as shares of a Hall tensor's largest component (or of 0.5e-10 m³/C, if that is more), for assumed scattering: in the main method, finer meshes and sheets moved about 4,000 metals' tensors at 0 K by a median 0.3%, about one in 100 by over 10%, and the worst by 56%. Our own sum over the triangles stands in for the orbits where the usual sheets failed, where ρλ differs over tenfold between directions, or where the tensors at 0 and 295 K lie very far apart. In PBEsol, VASP with BoltzTraP2 repeated 131 cells of up to 8 atoms within a median 2.5% for equal paths and 5% for equal times, though a tenth were over about 20% off, and the worst 73%. The finer settings moved the mean transverse magnetoresistance at 100 T nm by a median 0.3% of itself and up to 20%, where it's over 0.001%. HSE06's k-mesh is twice as coarse as the others', and neither it nor the phonons' meshes were tested.", "lab_check": "Our Hall coefficients missed their lab check, which was fixed beforehand for equal paths. In 15 nonmagnetic compounds at room temperature, two of them silicides and none an aluminide, the main method's differed from the measured ones by a median 59%, with one sign wrong, and 5 of 14 elements' signs were wrong too. For equal times the compounds' differed by 57%, with no sign wrong. With the phonons' own scattering they differed by 39%, with no sign wrong, in the 14 that gave a value. Most of the measurements are of films or were read off figures, and three doubtful ones were left out. Other studies of three of our worst misses, which we looked for only afterwards, differ from those used by up to tenfold and lie nearer to ours, so these figures may overstate our errors up to twofold.", "series": ["Crystals in Pm-3n with 2 Sb and 6 X in the primitive cell: Hall coefficients", "Crystals in Pm-3n with 6 Nb and 2 X in the primitive cell: Hall coefficients"], "doubts": ["Some of these results are doubtful; see the notes after them."], "with_the_phonons'_scattering": "Its phonons weren't calculated, so its stability is unchecked too.", "Hall_coefficient_at_295_K_for_assumed_scattering_1e-10_m3_C": {"r²SCAN": {"equal_mean_free_paths": 4.98, "equal_relaxation_times": -1.45}, "PBEsol": {"equal_mean_free_paths": 4.02, "equal_relaxation_times": -0.117}, "LAK": {"equal_mean_free_paths": 7.88, "equal_relaxation_times": 0.671}, "HSE06": {"equal_mean_free_paths": 7.21, "equal_relaxation_times": -1.55}, "r²SCAN with spin–orbit coupling": {"equal_mean_free_paths": 5.21, "equal_relaxation_times": 1.59}}, "its_mean_for_equal_paths": {"sign": "All 5 methods with a value have it positive, though they share that assumption.", "range_across_methods_1e-10_m3_C": 3.86, "as_percent_of_their_mean_size": 66.0, "equal_times_give_the_opposite_sign_in": ["r²SCAN", "PBEsol", "HSE06"]}, "from_that_mean": {"LAK": {"sign": "as of holes", "Hall_density_1e22_per_cm3": 0.792, "Hall_density_per_atom": 0.146, "Hall_mobility_for_each_nm_of_path_cm2_V_s": 2.47}, "r²SCAN with spin–orbit coupling": {"sign": "as of holes", "Hall_density_1e22_per_cm3": 1.2, "Hall_density_per_atom": 0.221, "Hall_mobility_for_each_nm_of_path_cm2_V_s": 1.55}}, "by_band_in_r²SCAN_for_equal_paths": {"about": "The bands near the Fermi level, upwards in energy, but for those with next to no part. Two that a screw axis sticks together on a face of the zone count as one.", "bands": [{"percent_of_the_conductivity": 2.2, "part_of_the_mean_Hall_coefficient_1e-10_m3_C": 1.8}, {"percent_of_the_conductivity": 2.6, "part_of_the_mean_Hall_coefficient_1e-10_m3_C": 1.93}, {"percent_of_the_conductivity": 51.2, "part_of_the_mean_Hall_coefficient_1e-10_m3_C": 10.1}, {"percent_of_the_conductivity": 30.3, "part_of_the_mean_Hall_coefficient_1e-10_m3_C": -3.82}, {"percent_of_the_conductivity": 8.8, "part_of_the_mean_Hall_coefficient_1e-10_m3_C": -2.4}, {"percent_of_the_conductivity": 2.6, "part_of_the_mean_Hall_coefficient_1e-10_m3_C": -1.33}, {"percent_of_the_conductivity": 2.4, "part_of_the_mean_Hall_coefficient_1e-10_m3_C": -1.27}]}, "magnetoresistance": {"about": "The rise of the resistivity in a field, in % and to no finer than 0.001, for equal paths. It depends only on the field times the path. A mean is over fields and currents along x, y and z. These values have no lab check.", "transverse_mean": {"r²SCAN": {"100 T nm": 5.5, "1000 T nm": 100.0}, "PBEsol": {"100 T nm": 4.9, "1000 T nm": 96.0}, "LAK": {"100 T nm": 6.0, "1000 T nm": 110.0}, "HSE06": {"100 T nm": 6.1, "1000 T nm": 110.0}, "r²SCAN with spin–orbit coupling": {"100 T nm": 4.8, "1000 T nm": 100.0}}, "longitudinal_mean": {"r²SCAN": {"100 T nm": 1.7, "1000 T nm": 18.0}, "PBEsol": {"100 T nm": 1.3, "1000 T nm": 13.0}, "LAK": {"100 T nm": 1.9, "1000 T nm": 22.0}, "HSE06": {"100 T nm": 2.1, "1000 T nm": 24.0}, "r²SCAN with spin–orbit coupling": {"100 T nm": 1.4, "1000 T nm": 15.0}}}, "Fermi_surface": {"r²SCAN": {"rho_lambda_1e-16_ohm_m2": 31.5, "mean_speed_1e5_m_s": 3.68, "ballistic_conductance_1e15_S_m2": {"(001)": 0.228, "(110)": 0.237, "(111)": 0.245}}, "PBEsol": {"rho_lambda_1e-16_ohm_m2": 31.2, "mean_speed_1e5_m_s": 3.52, "ballistic_conductance_1e15_S_m2": {"(001)": 0.232, "(110)": 0.24, "(111)": 0.247}}, "LAK": {"rho_lambda_1e-16_ohm_m2": 31.9, "mean_speed_1e5_m_s": 3.58, "ballistic_conductance_1e15_S_m2": {"(001)": 0.224, "(110)": 0.234, "(111)": 0.243}}, "HSE06": {"rho_lambda_1e-16_ohm_m2": 33.2, "mean_speed_1e5_m_s": 4.14, "ballistic_conductance_1e15_S_m2": {"(001)": 0.214, "(110)": 0.225, "(111)": 0.233}}, "r²SCAN with spin–orbit coupling": {"rho_lambda_1e-16_ohm_m2": 33.6, "mean_speed_1e5_m_s": 3.51, "ballistic_conductance_1e15_S_m2": {"(001)": 0.214, "(110)": 0.222, "(111)": 0.23}}}, "at_0_K": {"Hall_coefficient_1e-10_m3_C": {"r²SCAN": {"equal_mean_free_paths": 4.98, "equal_relaxation_times": -2.57}}, "largest_change_of_a_component_with_finer_meshes_and_sheets_in_r²SCAN": {"equal_mean_free_paths": {"1e-10_m3_C": 0.007, "percent_of_the_largest_component": 0.1}, "equal_relaxation_times": {"1e-10_m3_C": 0.016, "percent_of_the_largest_component": 0.6}}}, "copper_calculated_likewise": {"Hall_coefficient_at_295_K_1e-10_m3_C": {"with_the_phonons'_scattering": {"r²SCAN": -0.399, "PBEsol": -0.389, "RPBE": -0.477}, "equal_mean_free_paths": {"r²SCAN": -0.357, "PBEsol": -0.358, "LAK": -0.35, "HSE06": -0.375}, "equal_relaxation_times": {"r²SCAN": -0.452, "PBEsol": -0.453, "LAK": -0.444, "HSE06": -0.472}}, "transverse_magnetoresistance_at_100_T_nm_percent": {"r²SCAN": 0.027, "PBEsol": 0.027, "LAK": 0.027, "HSE06": 0.028}}, "structure_in_r²SCAN": {"conventional_cell": {"lengths_A": [5.2809, 5.2809, 5.2809], "angles_deg": [90.0, 90.0, 90.0]}, "primitive_vectors_A": [[5.2809, 0.0, 0.0], [0.0, 5.2809, 0.0], [0.0, 0.0, 5.2809]], "fractional_sites": [["Nb", 0.25, 0.0, 0.5], ["Nb", 0.75, 0.0, 0.5], ["Nb", 0.5, 0.25, 0.0], ["Nb", 0.5, 0.75, 0.0], ["Nb", 0.0, 0.5, 0.25], ["Nb", 0.0, 0.5, 0.75], ["Sb", 0.0, 0.0, 0.0], ["Sb", 0.5, 0.5, 0.5]]}, "notes_on_the_results": {"doubts": ["The mean Hall coefficient's sign depends on the scattering: r²SCAN's for equal paths is the opposite of that for equal times, and so may be wrong.", "In r²SCAN its bands' parts of the mean Hall coefficient for equal paths nearly cancel, so unequal scattering could change even its sign."]}, "run_times": ["r²SCAN relaxation of the crystal, with a search for lower electronic states, in our DFT code (8 atoms): 37 s on 32 vCPUs (AMD EPYC 9755).", "r²SCAN Fermi sheets at 295 K, with their orbits in a magnetic field, in our DFT code, in which at least one calculation stopped for want of memory: 145 s on 16 vCPUs (Intel Xeon).", "r²SCAN Fermi sheets at 295 K, with their orbits in a magnetic field, in our DFT code (8 atoms): 87 s on 16 vCPUs (AMD EPYC).", "r²SCAN Fermi sheets at 0 K, with their orbits in a magnetic field, in our DFT code, 2 runs (8 atoms): 22 to 40 s each on 16 vCPUs (Intel Xeon).", "PBEsol Fermi sheets at 295 K, with their orbits in a magnetic field, in our DFT code, in which at least one calculation stopped for want of memory: 112 s on 16 vCPUs (Intel Xeon).", "PBEsol Fermi sheets at 295 K, with their orbits in a magnetic field, in our DFT code (8 atoms): 56 s on 16 vCPUs (Intel Xeon).", "LAK Fermi sheets at 295 K, with their orbits in a magnetic field, in our DFT code, in which at least one calculation stopped for want of memory: 120 s on 16 vCPUs (AMD EPYC).", "LAK Fermi sheets at 295 K, with their orbits in a magnetic field, in our DFT code (8 atoms): 38 s on 16 vCPUs (AMD EPYC).", "HSE06 Fermi sheets at 295 K, with their orbits in a magnetic field, in our DFT code, in which at least one calculation stopped for want of memory: 95 s on 16 vCPUs (Intel Xeon).", "HSE06 Fermi sheets at 295 K, with their orbits in a magnetic field, in our DFT code (8 atoms): 43 s on 16 vCPUs (AMD EPYC).", "r²SCAN with spin–orbit coupling Fermi sheets at 295 K, with their orbits in a magnetic field, in our DFT code, in which at least one calculation stopped for want of memory: 70 s on 16 vCPUs (AMD EPYC).", "r²SCAN with spin–orbit coupling Fermi sheets at 295 K, with their orbits in a magnetic field, in our DFT code (8 atoms): 43 s on 16 vCPUs (Intel Xeon).", "r²SCAN Fermi sheets at 295 K, for the sum over their triangles, in our DFT code, 2 runs (8 atoms): 19 to 114 s each on 16 vCPUs (AMD EPYC, Intel Xeon).", "PBEsol Fermi sheets at 295 K, for the sum over their triangles, in our DFT code, 2 runs (8 atoms): 67 to 77 s each on 16 vCPUs (AMD EPYC).", "LAK Fermi sheets at 295 K, for the sum over their triangles, in our DFT code, 3 runs (8 atoms): 18 to 434 s each on 16 vCPUs (AMD EPYC, Intel Xeon).", "HSE06 Fermi sheets at 295 K, for the sum over their triangles, in our DFT code, 3 runs (8 atoms): 24 to 403 s each on 16 vCPUs (AMD EPYC, Intel Xeon).", "r²SCAN with spin–orbit coupling Fermi sheets at 295 K, for the sum over their triangles, in our DFT code (8 atoms): 32 s on 16 vCPUs (AMD EPYC)."]}